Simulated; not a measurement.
{"formula": "CsGeI3", "space_group": "R3m", "property": "relaxed structure and ground state", "method": {"name": "optB88-vdW", "program": "VASP 6.6.1", "in_general": "The crystal is relaxed with density functional theory in VASP, a plane-wave PAW code, using optB88-vdW, a nonlocal van der Waals functional, with spin. DFT starts from a learned potential's guess (PET-MAD or PET-OMat) where that lies near the starting structure, and from the starting structure too where the guess goes far. A few collinear magnetic orders are tried wherever a moment survives, and the relaxation keeps the starting symmetry unless such an order lowers it. All this is at 0 K, for perfectly ordered crystals, without zero-point energy, spin–orbit coupling or a Hubbard U. VASP gives the energies, forces and stresses, and our own optimiser moves the atoms and the cell, with the stress corrected for the finite cutoff.", "caveats": ["Spin–orbit coupling, which is left out, may narrow this gap. In our tests on 207 iodides, pooled over methods from PBE and r²SCAN to hybrids and G₀W₀, it took 0.2 eV off the gap in the median, and up to 0.5."]}, "values": {"volume_Å3_per_atom": 43.02, "density_g_per_cm3": 4.53, "formation_energy_eV_per_atom": -0.892, "band_gap_eV": 0.9, "least_direct_gap_eV": 0.91, "magnetic_order": "none"}, "structure": {"cell": {"a": 8.393, "c": 10.578}, "sites": [["Cs", "3a", 0, 0, 0], ["Ge", "3a", 0, 0, 0.4693], ["I", "9b", 0.167, 0.833, 0.3363]], "relaxed_in": "optB88-vdW", "starting_structure": "a measured one from the Crystallography Open Database", "before_relaxation": {"space_group": "R3m", "cell": {"a": 8.358, "c": 10.61}, "sites": [["Cs", "3a", 0, 0, 0], ["Ge", "3a", 0, 0, 0.4706], ["I", "9b", 0.1639, 0.8361, 0.3391]]}}, "measured": ["Measured at an unlisted temperature: a = 8.358 Å and c = 10.610 Å (Stoumpos et al., Journal of the American Chemical Society, 2015; COD 4123710). The relaxed volume is 0.5% larger. In the measured cell, the relaxed fractional coordinates put every atom within 0.05 Å of its measured place."], "notes_on_the_results": {"notes": ["Relaxed CsGeI₃: space group R3m, 5 atoms in the primitive cell, 43.02 Å³ per atom, 4.53 g/cm³", "Neighbours: Cs has 12 I (6 at 4.20, 3 at 4.25 and 3 at 4.31 Å) [CsI₁₂ cuboctahedron]. Ge has 6 I (3 at 2.81 and 3 at 3.21 Å). I has 2 Ge at 2.81 and 3.21 Å (169° apart) and 4 Cs (2 at 4.20, 1 at 4.25 and 1 at 4.31 Å).", "DFT ends in this structure from a learned potential's guess, which lay near the starting structure.", "Formation energy: −0.892 eV per atom, from bcc Cs (space group Im-3m), Ge (space group Fd-3m) and solid I₂ (space group Cmce).", "Magnetism: no moments survive from a start with parallel spins.", "Band gap (optB88-vdW): 0.90 eV, indirect, from the zone-boundary point k = (0, 0, 1.5) to a point near k = (0.02, 0.94, 0.5). At their nearest, the two edges' k-points lie 0.04 Å⁻¹ apart. The least direct gap is 0.91 eV, at the zone-boundary point k = (0, 0, 1.5). Spin–orbit coupling, which is left out, may narrow this gap. In our tests on 207 iodides, pooled over methods from PBE and r²SCAN to hybrids and G₀W₀, it took 0.2 eV off the gap in the median, and up to 0.5. Here k is in the reciprocal axes of the conventional cell."]}, "run_times": {"this_calculation": ["VASP, optB88-vdW single point (5 atoms, 3×3×3 k-mesh, spin-polarised, light settings): 24 s on 16 vCPUs (Intel Xeon).", "The learned potential PET-OMat, finite-difference Hessian to precondition DFT's relaxation, 3 runs (5 atoms): 10 to 11 s each on 4 vCPUs (AMD EPYC), summing to 31 s.", "VASP, optB88-vdW relaxation, 3 runs (5 atoms): from 51 s (3×3×3 k-mesh, 3 steps) to 4.4 min (108 k-points, 11 steps) on 16 vCPUs, summing to 7.5 min.", "VASP, optB88-vdW single point with band energies, 4 runs (5 atoms, 54 k-points): from 32 s to 35 s (both of those: bands at 19 k-points) on 16 vCPUs, summing to 2.2 min.", "Together these used 2.7 vCPU-hours."]}}